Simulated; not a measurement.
{"formula": "SrTa2O6", "space_group": "Pnma", "property": "relaxed structure and ground state", "method": {"name": "optB88-vdW", "program": "VASP 6.6.1", "in_general": "The crystal is relaxed with density functional theory in VASP, a plane-wave PAW code, using optB88-vdW, a nonlocal van der Waals functional, with spin. DFT starts from a learned potential's guess (PET-MAD or PET-OMat) where that lies near the starting structure, and from the starting structure too where the guess goes far. A few collinear magnetic orders are tried wherever a moment survives, and the relaxation keeps the starting symmetry unless such an order lowers it. All this is at 0 K, for perfectly ordered crystals, without zero-point energy, spin–orbit coupling or a Hubbard U. VASP gives the energies, forces and stresses, and our own optimiser moves the atoms and the cell, with the stress corrected for the finite cutoff."}, "values": {"volume_Å3_per_atom": 13.33, "density_g_per_cm3": 7.55, "formation_energy_eV_per_atom": -3.31, "band_gap_eV": 3.36, "least_direct_gap_eV": 3.36, "magnetic_order": "none"}, "structure": {"cell": {"a": 11.101, "b": 7.667, "c": 5.636}, "sites": [["Sr", "4c", 0.0391, 0.25, 0.0385], ["Ta", "8d", 0.1426, 0.5044, 0.5363], ["O", "4c", 0.1466, 0.25, 0.4671], ["O", "4c", 0.3706, 0.25, 0.1425], ["O", "8d", 0.0246, 0.5351, 0.2809], ["O", "8d", 0.2129, 0.0508, 0.861]], "relaxed_in": "optB88-vdW", "starting_structure": "a measured one from the Crystallography Open Database", "before_relaxation": {"space_group": "Pnma", "cell": {"a": 11.013, "b": 7.632, "c": 5.621}, "sites": [["Sr", "4c", 0.0387, 0.25, 0.0377], ["Ta", "8d", 0.1426, 0.5042, 0.5362], ["O", "4c", 0.143, 0.25, 0.469], ["O", "4c", 0.371, 0.25, 0.141], ["O", "8d", 0.025, 0.533, 0.28], ["O", "8d", 0.215, 0.049, 0.859]]}}, "measured": ["Measured at an unlisted temperature: a = 11.013 Å, b = 7.632 Å and c = 5.621 Å (Zhurnal Neorganicheskoi Khimii 38, 1071, 1993; COD 1534928). The relaxed volume is 1.5% larger. In the measured cell, the relaxed fractional coordinates put every atom within 0.05 Å of its measured place."], "notes_on_the_results": {"notes": ["Relaxed SrTa₂O₆: space group Pnma, 36 atoms in the primitive cell, 13.33 Å³ per atom, 7.55 g/cm³", "Neighbours: Sr has 8 O at 2.54 to 2.69 Å [1 more O at 3.43 Å]. Ta has 6 O at 1.92 to 2.14 Å [TaO₆ octahedron, uneven bonds, angles 78 to 100°]. O1 has 2 Ta at 1.99 Å (157° apart) and 1 Sr at 2.69 Å. O2 has 2 Ta at 1.98 Å (144° apart) and 1 Sr at 2.59 Å. O3 has 2 Ta at 1.96 and 2.14 Å (102° apart) and 2 Sr at 2.54 and 2.58 Å. O4 has 2 Ta at 1.92 and 2.03 Å (138° apart) and 1 Sr at 2.66 Å. The shortest Ta–Ta distance is 3.19 Å, Sr–Ta 3.60 Å and Sr–Sr 3.95 Å.", "Formation energy: −3.310 eV per atom, from fcc Sr (space group Fm-3m), bcc Ta (space group Im-3m) and O₂ molecules.", "Magnetism: no moments survive from a start with parallel spins.", "Band gap (optB88-vdW): 3.36 eV, direct, at Γ."]}, "run_times": {"this_calculation": ["The learned potential PET-MAD, first guess at the structure, which DFT may not use (36 atoms): 10 s on 4 vCPUs (AMD EPYC).", "VASP, optB88-vdW single point, 2 runs (36 atoms): 5.3 min (12 k-points, spin-polarised, light settings) and 25 min (48 k-points) on 32 vCPUs (AMD EPYC).", "The learned potential PET-OMat, finite-difference Hessian to precondition DFT's relaxation (36 atoms): 13 s on 4 vCPUs (Intel Xeon).", "VASP, optB88-vdW relaxation (36 atoms, 12 k-points, 3 steps): 19 min on 32 vCPUs (AMD EPYC).", "VASP, optB88-vdW single point with band energies (36 atoms, 16 k-points, bands at 62 k-points): 16 min on 32 vCPUs (AMD EPYC).", "Together these used 35 vCPU-hours."]}}